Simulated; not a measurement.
{"formula": "Li2LaYSe4", "space_group": "P2/m", "property": "refractive index and optical absorption", "method": {"name": "r²SCAN by independent particles, moved to HSE06's gap, without excitons, local fields, phonons or spin–orbit coupling", "program": "dft", "known_error": "In our tests on 54 crystals with direct gaps over 1.2 eV, it missed the refractive index measured below the gap by 3% on average, while Abbe numbers were about a quarter too high, and absorption near the edge was often only half the measured."}, "notes": ["r²SCAN misplaces the f levels of La, so the transitions from or to them are unreliable.", "The onsets share the error of HSE06's gap. In our tests on 150 semiconductors to which it gave 1 to 4 eV, HSE06 missed the measured gap by 0.3 eV on average, and was up to about 1 eV too narrow in ionic ones.", "The remaining notes are on the crystal's structure and ground state.", "The gap in r²SCAN is typically 20 to 30% too narrow, by our tests."], "caution": "Some of these results are doubtful; see the notes after them.", "structure": {"cell": {"a": 6.945, "b": 4.18, "c": 7.254, "beta": 110.38}, "sites": [["Li", "1a", 0, 0, 0], ["Li", "1f", 0, 0.5, 0.5], ["La", "1e", 0.5, 0.5, 0], ["Y", "1g", 0.5, 0, 0.5], ["Se", "2m", 0.2423, 0, 0.7355], ["Se", "2n", 0.2468, 0.5, 0.2593]], "relaxed_in": "r²SCAN", "starting_structure": "a calculated one from the Alexandria database"}, "values": {"refractive_index_at_long_wavelengths": 2.46, "electronic_permittivity": 6.06, "refractive_index_at_589_nm": 2.65, "refractive_index_at_589_nm_by_polarisation": {"perpendicular to the bc plane": 2.56, "along b": 2.69, "along c": 2.69}, "birefringence_at_long_wavelengths": 0.101, "birefringence_at_589_nm": 0.131, "abbe_number": null, "onset_of_direct_absorption_at_1_per_μm_eV": 3.2, "onset_above_band_gap_eV": 0.82, "onset_of_direct_absorption_at_10_per_μm_eV": 3.32, "direct_absorption_at_589_nm_per_μm": 0, "efficiency_of_an_ideal_solar_cell_0.5_μm_thick_by_direct_absorption_percent": 2.5}, "ground_state": {"method": "r²SCAN", "program": "dft", "energy_above_hull_meV_per_atom": 26, "magnetic_order": "none"}, "notes_on_the_results": {"notes": ["Every transition is moved up by 0.34 eV, which makes the least direct gap 2.40 eV, as in HSE06. The band gap in HSE06 is 2.38 eV, and without phonons nothing is absorbed between the two.", "The transition across r²SCAN's least direct gap, at Γ, is forbidden or nearly so: its Kane energy 2|p|²/m is under 0.01 eV. The first transition at that point whose mean Kane energy is 1 eV or more lies 0.90 eV higher.", "Direct absorption that is under 1 per μm, but can still matter in a thick piece, begins at the least direct gap of 2.40 eV.", "The polarisations' onsets lie close together: their spread, from where one reaches 1 per μm to where all do, is 0.03 eV.", "Up to 9 eV, the mean ε₂, smoothed by 0.1 eV, has peaks of 8.7 at 3.9 eV and 11 at 6.3 eV.", "The mean index rises by 0.1736 from 656 to 486 nm, for an Abbe number of 9.5, which doesn't count, since the crystal absorbs at or near those wavelengths.", "Sunlight (AM1.5G) offers 7.7 mA/cm² above the band gap of 2.38 eV, of which a film 500 nm thick on a mirror, with no reflection at its front, absorbs 1.4. With only the radiative loss of a perfect absorber with that gap, a film's efficiency would be 2.5%.", "Spin–orbit coupling, which is left out, narrows the band gap by 0.08 eV, and may move the onsets by as much."]}, "run_times": {"this_property": ["HSE06 single point with band energies (8 atoms, 48 k-points, bands at 4 k-points): 23 s on 16 vCPUs (Intel Xeon).", "r²SCAN single point with independent-particle optics (8 atoms, 96 k-points, 48-point k-mesh for the optics, 100 bands, k·p interpolation between the k-points): 68 s on 4 vCPUs (Intel Xeon).", "r²SCAN single point with independent-particle optics (8 atoms, 96 k-points, 1 k-point for the optics, 32 empty bands): 15 s on 4 vCPUs (Intel Xeon).", "Together these used 12 vCPU-minutes."]}}